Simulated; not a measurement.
{"formula": "BaEuFe2O5", "space_group": "P4/mmm", "property": "magnetic ordering temperature, exchange couplings and magnons", "method": {"name": "r²SCAN+U (U = 5.4 eV on Eu and 2.5 eV on Fe) linear response, with a classical Monte Carlo", "program": "The DFT code and UppASD 6.0.2", "known_error": "Our tests had too few crystals with such spins to give its error."}, "notes": ["These values belong to the calculated collinear order, which may well not be the real one, and another order would have others.", "The spins are turned slightly, with all the electrons free to relax, and the energy is mapped on E = −Σ J e·e over pairs of unit vectors, so a positive J favours parallel spins.", "The response is on a k-mesh of 540 points, with 192 empty bands and a smearing of 0.1 eV.", "The Curie–Weiss temperature is much rougher than an ordering temperature, and can have the wrong sign where couplings compete.", "The remaining notes are on the crystal's structure and ground state.", "r²SCAN can make the volume of a compound of divalent Eu 5% too small. It also binds trivalent Eu too weakly, by about 0.6 eV for each Eu atom beyond its usual error, in our test against measurement.", "r²SCAN+U can choose the wrong magnetic order, or give one to a crystal that really has none."], "caution": "Some of these results are doubtful; see the notes after them.", "structure": {"cell": {"a": 3.954, "c": 7.569}, "sites": [["Ba", "1a", 0, 0, 0], ["Eu", "1b", 0, 0, 0.5], ["Fe", "2h", 0.5, 0.5, 0.2594], ["O", "1c", 0.5, 0.5, 0], ["O", "4i", 0, 0.5, 0.2984]], "relaxed_in": "r²SCAN+U (U = 2.5 eV on Fe)", "starting_structure": "a calculated one from the Materials Project"}, "values": {"neel_temperature_K": null}, "ground_state": {"method": "r²SCAN+U", "program": "dft", "energy_above_hull_meV_per_atom": 0, "magnetic_order": "antiferromagnetic"}, "notes_on_the_results": {"notes": ["None of the figures below is given as a value, since its Eu has the moment of the trivalent ion, whose real orbital moment cancels its spin, so that the real crystal may lack the model's spins on Eu.", "An oxide or a halide without a gap is often a false metal, whose couplings can be far from the real crystal's.", "In this calculation it is a metal. Its spins are Eu 6.47 and Fe 4.53 μB, with what they induce around them.", "The chief couplings in meV, each with the first atom's number of such neighbours and how their spins lie: Eu–Fe −13.5 (2 at 3.34 Å, opposed), −5.3 (6 at 3.34 Å, 33% opposed); Fe–Fe +53.2 (1 at 3.64 Å, parallel), −10.3 (1 at 3.93 Å, opposed), −26.3 (4 at 3.95 Å, opposed), +8.9 (4 at 5.38 Å, opposed), −3.3 (4 at 5.57 Å, parallel); Eu–Eu −0.16 (4 at 3.95 Å, opposed). They are chosen by strength, number and nearness, and the strongest left out is Fe–Fe −5.3 (1 at 7.57 Å, opposed), −3.1 (1 at 7.57 Å, opposed).", "All of one atom's couplings add up to: Eu +21.1, Fe +146 meV. In such a sum each counts as positive where it favours this order. The model fades them out between 7 and 14 Å, and each sum is of the faded ones, though the chief couplings are given whole. Pairs that the crystal's symmetry relates have different couplings in this order, which no Heisenberg model on a rigid lattice would give. The couplings are therefore averaged for all but the magnons, and then add up to: Eu +0.73, Fe +136 meV. In the model, parallel spins lie 78 meV per spin above this order, with the structure held.", "Cooled in UppASD, the model ends in a spiral or canted state, 2.0 meV per spin below this order. That gain is 4.1% of the cooled state's energy. In that state the Eu–Fe pairs at 3.34 Å that are parallel in this order have a mean cosine of −0.23, and the Eu–Fe pairs at 3.34 Å that are opposed in this order have a mean cosine of −0.23.", "In a classical Monte Carlo (UppASD) the cooled state orders at 302 K, against 527 K in mean field. That state isn't the collinear order that was calculated. Couplings from small turns may not hold so far from the calculated order, so they suggest only that turning some spins would lower it. The Curie–Weiss temperature is −232 K.", "The remaining notes are on the crystal's structure and ground state.", "The lowest calculated mixture of competing phases rests on the fitted energy of Fe, with which that metal's compounds are usually off by 0.1 eV for each of its atoms, and seldom by over 0.3. Alloys and other metal-rich compounds of Fe are left out in r²SCAN+U, and one of them might lower the mixture.", "Its Eu has a moment of about 6 μB, which marks it as trivalent, or nearly so. The real trivalent ion has no moment in its ground state, since its orbital moment, which is left out here, cancels its spin. r²SCAN+U also puts its one empty majority-spin 4f level at or just above the Fermi level, which closes any real gap or makes it far too narrow.", "r²SCAN puts europium's filled 4f states too high, which often closes a gap. In that functional the crystal's electrons nearly fill whole bands, so the real one may well be a semiconductor."]}, "run_times": {"this_property": ["r²SCAN+U single point (18 atoms, 64 k-points, spin-polarised, light settings): 73 s on 4 vCPUs (AMD EPYC).", "r²SCAN+U single point with exchange couplings (18 atoms, 540 k-points, spin-polarised): 71 min on 32 vCPUs (AMD EPYC).", "UppASD, classical Heisenberg Monte Carlo temperature scan with the model's ground state and spin waves (6 spins and 826 couplings per cell, supercells of some thousands of spins): 31 s on 16 vCPUs (Intel Xeon).", "Together these used 38 vCPU-hours."]}}